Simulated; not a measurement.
{"fragment": "SiClI2", "formula": "SiClI2", "face": "δ-Ni₂Si(100)", "about": "Part of a network of reactions for the thermal atomic layer deposition of Ni2Si on itself. The slab was cut from the crystal at rev-vdW-DF2's lattice (a = 5.016, b = 3.715, c = 7.040 Å), and is 6.9 Å thick, with its lowest 44% of atoms held and Ni outermost. In rev-vdW-DF2 it had the lowest surface energy, by only 1 to 3%, of 57 endings of 9 low-index faces that aren't polar, each in its smallest cell, at chemical potentials midway between those of the film's equilibria with its two neighbouring solids. In rev-vdW-DF2's tests of this slab with Cl, CO and an adatom, a finer k-mesh than the energies' moved an energy of adsorption by up to 0.007 eV (0.5%), a wider cell (where the site was the same) by 0.009 eV (0.7%), and more held layers by 0.07 eV (5.0%), where the percentages are of those energies' mean size. The film is taken to be this form of the crystal, though it may grow in another, or be amorphous.", "method": "Plane-wave PAW DFT. rev-vdW-DF2 made the structures and vibrations, from starts that learned potentials proposed, and r²SCAN+rVV10, optB88-vdW and RPBE are single points on those structures. optB88-vdW is close kin to rev-vdW-DF2, so their agreement shows little, and RPBE has no dispersion, so it binds large fragments too weakly. A star marks what is adsorbed. Each fragment is alone in its cell on a clean face, where a film that grows is crowded and rough. Energies are electronic, with no zero-point energy unless they say so. The slab is Ni48Si24, with its lowest 32 atoms held, in a cell of 1.05 nm² by 25 Å, with a dipole correction. Its k-mesh is 2×2 shifted for structures and 3×3 for energies, which are extrapolated from a Gaussian smearing of 0.2 eV. Each energy had a search for lower electronic states. rev-vdW-DF2's also tested for a magnet, and the other methods have spin only where it found one. Free molecules and solids were relaxed in rev-vdW-DF2 too, in cells and meshes of their own, and each method has one cutoff for them and the slab. Atoms count as bonded within 1.22 times the sum of their covalent radii plus 0.1 Å, and hollows of different stacking aren't told apart. Wavenumbers are with the slab held still, so by the reduced mass the stretch of a bond to one of its atoms is too low, by up to about half where that atom is much the lighter.", "search": "The learned potential PET-MAD relaxed 112 starts, which were made by docking it at random sites. It then tried 64 changes to the lowest. Another learned potential relaxed 144 more starts. DFT relaxed 6 of the proposed structures.", "known_errors": ["Against 9 binding energies of H, O and small molecules on Ru, Rh and Ir, derived from measurements, the mean absolute error was 0.33 eV (29% of the mean size) in rev-vdW-DF2, 0.49 (43%) in r²SCAN+rVV10, 0.33 (29%) in optB88-vdW and 0.29 (25%) in RPBE. In rev-vdW-DF2, all of them were too strong. RPBE's error is mostly that of NH₃ and two alkanes, which it binds too weakly or not at all. In rev-vdW-DF2, 7 differences between them of over 0.2 eV (0.61 on average) were 25% off, and 100% had the right sign. So rev-vdW-DF2 missed our pass mark (0.2 eV and 25%, with differences under 50% off and 85% right in sign). Trends between faces are barely tested. No measured case had a halogen, a precursor or a large ligand, or was on Mo or a compound.", "A random 75 early fragments were searched again, about three times as hard and from another seed. In rev-vdW-DF2 that found a state over 0.1 eV lower (3% of a mean formation energy) in 6 of them, by at most 0.8 eV. The larger ones among them had had about 50 to 65 starts on PET-MAD, where later ones have 112."], "first_starts_that_became_something_else_on_PET-MAD": {"SiClI* + I*": 34, "SiCl* + 2 I*": 19, "SiI* + Cl* + I*": 2, "Cl* + 2 I* + Si*": 1}, "formation_energy_eV": {"reaction": "HCl(g) + SiH4(g) + 2 HI(g) → SiClI2* + 3.5 H2(g)", "rev-vdW-DF2": -4.86, "r²SCAN+rVV10": -5.08, "optB88-vdW": -4.84, "RPBE": -3.34, "range": "1.74 eV, 38% of their mean size (0.24 eV without RPBE)", "signs": "agree"}, "in_rev-vdW-DF2": {"bonded": "Si to 2 Ni; I to 2 Ni; I to 1 Ni", "bonds_to_the_slab_Å": {"Si2–Ni(s)": [2.16, 2.34], "I3–Ni(s)": [2.58, 2.59], "I4–Ni(s)": [2.6]}, "own_bonds_Å": {"Cl1–Si2": 2.08, "Si2–I4": 2.62}, "bader_charge_e": 0.04, "bader_charges_e": {"Cl1": -0.72, "Si2": 1.24, "I3": -0.2, "I4": -0.27}, "work_function_eV": {"clean": 4.95, "with_it": 4.89}, "d_band_centre_of_the_bonded_atoms_when_clean_eV": -1.48, "largest_move_of_a_slab_atom_Å": 0.49, "wavenumbers_cm-1": "37 54 59 71 80 92 104 110 160 205 306 532", "poses_and_their_eV_above_it_on_the_structures_mesh": [["Si to 2 Ni; I to 2 Ni; I to 1 Ni", 0.0], ["Si to 1 Ni; I to 1 Ni (×2)", 0.31], ["Cl to 1 Ni; Si to 2 Ni; I to 2 Ni", 0.32], ["Si to 2 Ni and 1 Si; I to 1 Ni (×2)", 0.43], ["Cl to 1 Ni; Si to 3 Ni and 1 Si; I to 1 Ni (×2)", 0.46]], "structure_Å": "Cl1 0.00 0.00 3.23; Si2 -0.93 0.54 1.46; I3 -3.95 -0.62 1.91; I4 -2.12 2.79 2.10; Ni(s) -0.21 0.56 -0.58; Ni(s) -2.08 -1.05 0.18; Ni(s) -4.62 1.08 0.07; Ni(s) -2.90 3.10 -0.36"}, "doubts": ["Some of these results are doubtful; see the notes after them."], "notes_on_the_results": {"doubts": ["It is 0.31 eV higher in rev-vdW-DF2 in the lowest pose found with no bond past the usual limit.", "In DFT 1 of its 6 starts didn't stay whole, and the lowest of those became SiClI* + I*, so this minimum may be a high and short-lived one, whose energy is no guide to how strongly the face binds it."]}, "run_times": ["a search for a fragment's poses with the learned potential PET-MAD (76 atoms): 435 s on 16 vCPUs (AMD EPYC).", "relaxations with a learned potential, and not DFT (76 atoms): 20 s on one shared H100.", "rev-vdW-DF2 relaxation of a slab, 7 runs (72 to 76 atoms): 23 to 200 s each on 16 vCPUs (AMD EPYC, Intel Xeon).", "rev-vdW-DF2 single point on a slab, with a search for lower electronic states, 3 runs (72 to 76 atoms): 17 to 713 s each on 16 vCPUs (AMD EPYC, Intel Xeon).", "r²SCAN+rVV10 single point on a slab, with a search for lower electronic states, 2 runs (72 to 76 atoms): 100 to 157 s each on 16 vCPUs (AMD EPYC).", "optB88-vdW single point on a slab, with a search for lower electronic states, 2 runs (72 to 76 atoms): 37 to 75 s each on 16 vCPUs (AMD EPYC, Intel Xeon).", "RPBE single point on a slab, with a search for lower electronic states, 2 runs (72 to 76 atoms): 30 to 33 s each on 16 vCPUs (AMD EPYC).", "rev-vdW-DF2 force constants of an adsorbate by finite differences in the DFT code (76 atoms): 290 s on 16 vCPUs (AMD EPYC)."]}